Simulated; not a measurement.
{"formula": "Ta5MnRu4", "space_group": "P4/mmm", "property": "a calculation that gave no result", "of": {"calculation": "a swap", "settings": {"elements": "metals"}}, "method": {"name": "a swap, for the crystal as relaxed in r²SCAN", "program": "dft"}, "caution": "The crystal's structure or ground state is in some doubt; see the notes after the results.", "structure": {"cell": {"a": 3.049, "c": 16.602}, "sites": [["Ta", "1a", 0, 0, 0], ["Ta", "2g", 0, 0, 0.205], ["Ta", "2g", 0, 0, 0.408], ["Mn", "1d", 0.5, 0.5, 0.5], ["Ru", "2h", 0.5, 0.5, 0.0968], ["Ru", "2h", 0.5, 0.5, 0.3125]], "relaxed_in": "r²SCAN", "starting_structure": "a calculated one from the Alexandria database"}, "ground_state": {"method": "r²SCAN", "program": "dft", "energy_above_hull_meV_per_atom": 69, "magnetic_order": "antiferromagnetic", "kind_of_order_is_decided_in_this_method": false}, "notes_on_the_results": {"notes": ["It was stopped before it finished.", "The remaining notes are on the crystal's structure and ground state.", "The magnetic order is undecided, since the lowest states are too close to rank with confidence. DFT often gives a metal weak moments that the real one lacks, so this one's may not be real."]}, "run_times": {"this_calculation": ["Choice of a supercell: 1 s on 16 vCPUs (AMD EPYC).", "The learned potential PET-OMat, relaxations of a supercell with an antisite pair (160 atoms, 11 defect positions): 90 s on 16 vCPUs (AMD EPYC).", "r²SCAN relaxation in a fixed cell, with its SCF unconverged, 3 runs (160 atoms, 16 k-points, spin-polarised): from 4.5 h to 4.9 h on 32 vCPUs, summing to 14 h.", "r²SCAN relaxation in a fixed cell, unfinished, 8 runs (160 atoms, 16 k-points, spin-polarised): 5.0 h each on 32 vCPUs (Intel Xeon), summing to 40 h.", "r²SCAN single point, 3 runs (20 atoms, spin-polarised): from 2.2 min (128 k-points) to 8.2 min (512 k-points) on 16 vCPUs, summing to 17 min.", "r²SCAN relaxation in a fixed cell, out of memory, 3 runs (160 atoms, 16 k-points, spin-polarised): 3 s each on 32 vCPUs, summing to 9 s.", "Together these used 1734 vCPU-hours."]}}